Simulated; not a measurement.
{"formula": "BaPd2Sb2", "space_group": "P4/nmm", "property": "Bader charges", "method": {"name": "r²SCAN, with Bader's analysis of the density", "program": "our DFT code", "known_error": "In our tests on over 100 crystals, our DFT code's and VASP's mean charges of an element differed by 0.01 e in the median, and by about 0.3 e at most, in perchlorates, where our DFT code's match a calculation with all the electrons."}, "notes": ["Sites are numbered by element in the order of the structure's list, and are given only where an element's atoms differ by 0.05 e or more.", "A Bader charge is not an oxidation state: in a salt it's usually smaller, and in an alloy it also counts how the atoms share the space.", "Our own script averages the atoms' charges, and gives any maximum of the density on a bond between two like atoms of a non-metal or metalloid to those atoms.", "Electrons between the atoms, as in an electride, count as an atom's unless the density has a maximum there.", "The values leave out spin–orbit coupling."], "values": {"mean_charges_e": {"Ba": 1.3, "Pd": -0.59, "Sb": -0.06}, "charges_of_unlike_sites_e": {"Pd1": -0.52, "Pd2": -0.66, "Sb1": 0.0, "Sb2": -0.13}, "mean_basin_volumes_Å3": {"Ba": 26.0, "Pd": 22.2, "Sb": 26.2}}, "structure": {"origin_choice": 2, "cell": {"a": 4.771, "c": 10.791}, "sites": [["Ba", "2c", 0.25, 0.25, 0.2442], ["Pd", "2a", 0.75, 0.25, 0], ["Pd", "2c", 0.25, 0.25, 0.6231], ["Sb", "2b", 0.75, 0.25, 0.5], ["Sb", "2c", 0.25, 0.25, 0.8773]], "relaxed_in": "r²SCAN", "starting_structure": "a calculated one from the Materials Project"}, "ground_state": {"method": "r²SCAN", "program": "our DFT code", "energy_above_hull_meV_per_atom": 0, "magnetic_order": "none"}, "run_times": {"this_property": ["Our DFT code, r²SCAN single point with Bader charges (10 atoms, 384 k-points): 29 s on 4 vCPUs (AMD EPYC)."]}}